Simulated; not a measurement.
{"formula": "Bi2CuIrO8", "space_group": "Cmmm", "property": "magnetic moments under pressure", "method": {"name": "r²SCAN, from cells of slightly less and more volume with the shape and atoms relaxed, at 0 K", "program": "dft", "known_error": "In our tests of r²SCAN on three strongly magnetic metals, the net moment's fall with pressure was within 12% of the measured one in two of them, but three times too small in YFe₂, and in 29 crystals whose d ln m/d ln V was 1 or more, another meta-GGA found no magnetic order in half, and typically differed by a factor of two in the rest."}, "notes": ["The values leave out spin–orbit coupling.", "The remaining notes are on the crystal's structure and ground state.", "r²SCAN binds monovalent Cu in oxides too weakly against divalent Cu and the metal, by about 0.1 eV for each Cu atom in our test against measurement. So it makes Cu₂O unstable against CuO and Cu, though the real one is stable.", "Without a U, r²SCAN can turn an insulating oxide or halide with moments into a metal.", "The magnetic orders were compared without spin–orbit coupling, which is strong on Ir, and can change which is lowest.", "r²SCAN can give a metal moments that are too large, or that the real one lacks, and can choose the wrong order."], "structure": {"cell": {"a": 6.575, "b": 6.682, "c": 6.776}, "sites": [["Bi", "4k", 0, 0, 0.2446], ["Cu", "2b", 0.5, 0, 0], ["Ir", "2c", 0.5, 0, 0.5], ["O", "4g", 0.2094, 0, 0], ["O", "4h", 0.2094, 0, 0.5], ["O", "8n", 0, 0.3199, 0.2672]], "relaxed_in": "r²SCAN", "starting_structure": "a calculated one from the Alexandria database"}, "values": {"log_moment_slope_with_log_volume": 0.62, "hydrostatic_bulk_modulus_GPa": 143}, "ground_state": {"method": "r²SCAN", "program": "dft", "energy_above_hull_meV_per_atom": 90, "magnetic_order": "ferromagnetic"}, "notes_on_the_results": {"notes": ["With 2% less and more volume (steps of 0.02 in ln V), and the shape and atoms relaxed, in the same magnetic order, the pressure changes by +3.02 and −2.71 GPa, which is a bulk modulus of 143 GPa. Each 1% of volume changes a by 0.33%, b by 0.47% and c by 0.21%.", "The integral of the spin density's size, which is 0.20 μB per atom, changes by −1.41% when squeezed and by +1.06% when stretched, so d ln m/d ln V is 0.62. The net moment changes by −0.019 and +0.005 μB per formula unit.", "The remaining notes are on the crystal's structure and ground state.", "The crystal's relaxation began in space group P-1 with 12 atoms in the primitive cell, and ended within 0.03 Å of the higher symmetry of space group Cmmm."]}, "run_times": {"this_property": ["r²SCAN relaxation in a fixed cell, 7 runs (12 atoms, 640 k-points, spin-polarised): from 36 s (2 steps) to 76 s (4 steps) on 16 vCPUs (AMD EPYC), summing to 6.2 min."]}}